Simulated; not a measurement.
{"formula": "CaCu2S2", "space_group": "P-3m1", "property": "Seebeck coefficient against doping and temperature", "of": {"carriers": "holes"}, "method": {"name": "Boltzmann equation at a constant relaxation time, on r²SCAN's bands with spin–orbit coupling", "program": "The DFT code and BoltzTraP2 26.3.1"}, "notes": ["BoltzTraP2 interpolated the bands from 196 k-points that symmetry leaves distinct, and misses further points near the edges by about 1 meV.", "Each mass is that of one parabolic band with as many holes and the same conductivity or Seebeck coefficient.", "The values without an axis are for grains of all orientations side by side.", "While one sign of carrier conducts, the coefficient depends on how the relaxation time changes with energy, and not on its length. The second set of values has scattering in proportion to the density of states, which in doped crystals missed measurements by more, nearly always falling short, and sometimes had the wrong sign.", "Doping only moves the Fermi level in the static crystal's bands, which is crude at 10²¹ per cm³. Phonon drag and polarons are left out, and whether the crystal can be so doped or so heated isn't calculated.", "The remaining notes are on the crystal's structure and ground state.", "r²SCAN puts Cu's and Ag's filled d levels too high, so such a compound's gap is typically 0.6 to 1.1 eV too narrow, and can close."], "caution": "Some of these results are doubtful; see the notes after them.", "structure": {"cell": {"a": 3.894, "c": 6.506}, "sites": [["Ca", "1a", 0, 0, 0], ["Cu", "2d", "1/3", "2/3", 0.3744], ["S", "2d", "1/3", "2/3", 0.7412]], "relaxed_in": "r²SCAN", "starting_structure": "a measured one from the Crystallography Open Database"}, "values": {"net_doping_per_cm3": [1e+18, 1e+19, 1e+20, 1e+21], "seebeck_coefficient_microvolt_per_K": {"300 K": [550, 355, 182, 80], "600 K": [684, 486, 296, 136], "900 K": [751, 553, 357, 177]}, "seebeck_coefficient_with_scattering_by_density_of_states_microvolt_per_K": {"300 K": [451, 259, 97, 47], "600 K": [579, 382, 198, 77], "900 K": [654, 458, 266, 107]}, "seebeck_coefficient_by_axis_microvolt_per_K": {"a": {"300 K": [542, 347, 173, 82], "600 K": [678, 480, 291, 138], "900 K": [750, 553, 358, 180]}, "c": {"300 K": [577, 382, 211, 77], "600 K": [700, 502, 308, 130], "900 K": [751, 552, 356, 166]}}, "conductivity_over_relaxation_time_1e18_per_ohm_m_s": {"300 K": [0.029, 0.29, 2.7, 23], "600 K": [0.025, 0.25, 2.4, 22], "900 K": [0.022, 0.22, 2.2, 20]}, "conductivity_over_relaxation_time_by_axis_1e18_per_ohm_m_s": {"a": {"300 K": [0.034, 0.34, 3.1, 24], "600 K": [0.027, 0.27, 2.6, 24], "900 K": [0.024, 0.24, 2.4, 22]}, "c": {"300 K": [0.019, 0.19, 1.9, 21], "600 K": [0.02, 0.2, 2.0, 19], "900 K": [0.018, 0.18, 1.8, 17]}}, "undoped_seebeck_coefficient_microvolt_per_K": {"900 K": -548}, "undoped_seebeck_coefficient_with_scattering_by_density_of_states_microvolt_per_K": {"900 K": -890}, "undoped_seebeck_coefficient_by_axis_microvolt_per_K": {"a": {"900 K": -495}, "c": {"900 K": -643}}, "undoped_conductivity_over_relaxation_time_1e18_per_ohm_m_s": {"900 K": 0.00029}, "undoped_conductivity_over_relaxation_time_by_axis_1e18_per_ohm_m_s": {"a": {"900 K": 0.00028}, "c": {"900 K": 0.00031}}, "undoped_carriers_of_each_sign_per_cm3": {"900 K": 2500000000000000.0}, "fermi_level_below_the_valence_band_top_eV": {"300 K": [-0.09, -0.03, 0.04, 0.18], "600 K": [-0.26, -0.14, -0.01, 0.16], "900 K": [-0.46, -0.28, -0.09, 0.12]}, "conductivity_mass_in_electron_masses": {"300 K": [0.97, 0.97, 1.0, 1.2], "600 K": [1.1, 1.1, 1.2, 1.3], "900 K": [1.3, 1.3, 1.3, 1.4]}, "seebeck_mass_in_electron_masses": {"300 K": [1.6, 1.6, 1.8, 2.8], "600 K": [2.2, 2.2, 2.3, 2.7], "900 K": [2.4, 2.4, 2.5, 2.6]}, "highest_power_factor_over_relaxation_time_1e10_W_per_m_K2_s": {"300 K": 15, "600 K": 41, "900 K": 63}, "doping_at_that_power_factor_per_cm3": {"300 K": 8e+20, "600 K": 1e+21, "900 K": 1e+21}, "seebeck_coefficient_at_that_power_factor_microvolt_per_K": {"300 K": 89, "600 K": 136, "900 K": 177}, "with_a_coefficient_of_at_least_100_microvolt_per_K": {"highest_power_factor_over_relaxation_time_1e10_W_per_m_K2_s": {"300 K": 15}, "doping_at_that_power_factor_per_cm3": {"300 K": 6e+20}, "seebeck_coefficient_at_that_power_factor_microvolt_per_K": {"300 K": 100}}, "gap_of_these_bands_eV": 1.61}, "ground_state": {"method": "r²SCAN", "program": "dft", "energy_above_hull_meV_per_atom": 17, "magnetic_order": "none"}, "notes_on_the_results": {"notes": ["The bands have a gap of 1.61 eV, against a gap of 1.62 eV without spin–orbit coupling.", "Within 0.3 eV of their top, the valence bands have maxima at Γ (one valley), at Γ (one valley, 0.02 eV lower) and at Γ (one valley, 0.14 eV lower).", "The undoped values hang on the gap, and the coefficient above all on the assumption that electrons and holes have the same relaxation time. At 900 K they hold only for a perfect crystal, since a real one's defects can outnumber so few carriers. At 900 K the coefficient can be tens of μV/K off, since the sums count no state over 18 kT from the Fermi level. At 300 and 600 K the gap is too wide for the sums to give them.", "The highest power factor is sought among the dopings of 10¹⁷ to 10²¹ per cm³ that give the coefficient the carriers' own sign, and leave the Fermi level within 0.5 eV of the gap. At 600 and 900 K it is still rising at one of those limits. At 300 K its coefficient is under 100 μV/K in size, so the carriers' own conduction of heat would leave a poor thermoelectric.", "The remaining notes are on the crystal's structure and ground state.", "Only estimates put some other structures of this formula higher, so one may still be lower. They rest partly on a stored DFT result in the DFT code's r²SCAN+rVV10, shifted by a fit to the scale of the DFT code's r²SCAN, and partly on a structure that a learned potential relaxed, and DFT didn't."], "on_the_method": {"known_error": "In our only tests with gaps over 1 eV in r²SCAN, on three oxides and TiCoSb, whose gaps reach 2.2 eV, it fell short of all 14 measured coefficients, typically by a third."}}, "run_times": {"this_property": ["r²SCAN+SOC single point with band energies, 2 runs (5 atoms, 144 k-points): 13 s (bands at 54 k-points) and 18 s (bands at 63 k-points) on 4 vCPUs (AMD EPYC).", "r²SCAN+SOC single point with band energies (5 atoms, 144 k-points, bands at 107 k-points): 10 s on 16 vCPUs (AMD EPYC).", "BoltzTraP2, band interpolation and Boltzmann transport (5 atoms, 7 bands, 196 irreducible k-points): 6 s on 4 vCPUs (AMD EPYC).", "BoltzTraP2, band interpolation and search for valleys (5 atoms, 7 bands, 196 irreducible k-points): 6 s on 4 vCPUs (AMD EPYC).", "Together these used 5.5 vCPU-minutes."]}}